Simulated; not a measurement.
{"formula": "SrTm2O4", "space_group": "Pnma", "property": "Bader charges", "method": {"name": "r²SCAN, with Bader's analysis of the density", "program": "our DFT code", "known_error": "In our tests on ten compounds of lanthanides with 4f in the core, our DFT code's charge on the lanthanide was 0.03 to 0.08 e higher than VASP's, and no other element's differed by more."}, "notes": ["A Bader charge is not an oxidation state: in a salt it's usually smaller, and in an alloy it also counts how the atoms share the space.", "Our own script averages the atoms' charges, and gives any maximum of the density on a bond between two like atoms of a non-metal or metalloid to those atoms.", "The remaining notes are on the crystal's structure and ground state.", "Tm is calculated as trivalent, with its 4f electrons held in the core, so their moment and levels are left out. Its PAW file is pslibrary's, regenerated with an added f projector that was set by agreement with VASP.", "Tm's empty 4f level may really lie below the conduction band, and narrow the gap.", "The gap in r²SCAN is usually too narrow, unless a real 4f level lies inside it."], "values": {"mean_charges_e": {"Sr": 1.57, "Tm": 2.15, "O": -1.47}, "mean_basin_volumes_Å3": {"Sr": 16.0, "Tm": 12.2, "O": 14.3}}, "structure": {"cell": {"a": 9.966, "b": 3.344, "c": 11.744}, "sites": [["Sr", "4c", 0.2467, 0.25, 0.1504], ["Tm", "4c", 0.0745, 0.25, 0.388], ["Tm", "4c", 0.0781, 0.25, 0.8907], ["O", "4c", 0.0747, 0.25, 0.5764], ["O", "4c", 0.2898, 0.25, 0.8296], ["O", "4c", 0.3773, 0.25, 0.5201], ["O", "4c", 0.4827, 0.25, 0.2834]], "relaxed_in": "r²SCAN", "starting_structure": "a measured one from the Crystallography Open Database"}, "ground_state": {"method": "r²SCAN", "program": "our DFT code", "energy_above_hull_meV_per_atom": 0, "magnetic_order_without_4f_moments": "none"}, "run_times": {"this_property": ["Our DFT code, r²SCAN single point with Bader charges (28 atoms, 108 k-points): 19 s on 16 vCPUs (AMD EPYC)."]}}